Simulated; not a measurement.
{"formula": "C10H8Br2CuN2", "space_group": "C2/c", "property": "magnetic ground state among collinear orders", "method": {"name": "r²SCAN+rVV10", "program": "dft", "known_error": "On insulators without a U in our tests, it told rightly whether a magnet has a net moment or is an antiferromagnet in 124 of 135, missed measured ordered moments by 0.4 μB on average, and gave an order to 9 of 22 that really have none. Its competing phases and elements may have used any of our builds. Put on one zero, their energies agreed within 0.13 meV per atom in nine of ten, but about one magnetic run in fifty ended in another state."}, "notes": ["The moments are spins alone, and a site's is that within a sphere whose radius is about 0.4 of its atom's shortest bond.", "r²SCAN binds monovalent Cu in halides too weakly against divalent Cu and the metal, by 0.3 to 0.5 eV for each Cu atom in our tests against measurement. So it makes the real CuCl, CuBr and CuI unstable, and halides with less Cu too stable.", "Without a U, the gap in r²SCAN+rVV10 of a compound with moments on an open d shell can be several times too narrow."], "caution": "Some of these results are doubtful; see the notes after them.", "values": {"magnetic_order": "ferromagnetic", "kind_of_order_is_decided_in_this_method": false, "net_moment_μB_per_formula_unit": 1.0, "magnetisation_T": 0.045, "site_moments_μB": {"N": 0.05, "Cu": 0.58, "Br": 0.09}, "list_of_orders": [{"order": "spins opposed in all of the Cu–Cu pairs at 3.92 Å and none at 8.39 Å", "energy_meV_per_magnetic_atom": -0.6}, {"order": "spins opposed in all of the Cu–Cu pairs at 3.92 Å and half at 8.39 Å", "energy_meV_per_magnetic_atom": -0.5}, {"order": "spins opposed in half of the Cu–Cu pairs at 3.92 Å and none at 8.39 Å", "energy_meV_per_magnetic_atom": -0.4}, {"order": "spins opposed in half of the Cu–Cu pairs at 3.92 Å and all at 8.39 Å", "energy_meV_per_magnetic_atom": -0.4}, {"order": "parallel spins", "energy_meV_per_magnetic_atom": 0}]}, "structure": {"cell": {"a": 16.248, "b": 9.267, "c": 7.33, "beta": 109.12}, "sites": [["N", "8f", 0.0736, 0.2414, 0.3945], ["H", "8f", 0.06, 0.3963, 0.8512], ["H", "8f", 0.1699, 0.1247, 0.5888], ["H", "8f", 0.2005, 0.4137, 0.1137], ["H", "8f", 0.257, 0.3422, 0.7422], ["Cu", "4e", 0, 0.0754, 0.25], ["C", "8f", 0.0415, 0.3728, 0.3288], ["C", "8f", 0.0857, 0.4987, 0.4062], ["C", "8f", 0.1484, 0.2329, 0.5406], ["C", "8f", 0.1645, 0.489, 0.5546], ["C", "8f", 0.1962, 0.354, 0.6244], ["Br", "8f", 0.0948, 0.1093, 0.9435]], "relaxed_in": "r²SCAN+rVV10", "starting_structure": "a measured one from the Crystallography Open Database"}, "ground_state": {"method": "r²SCAN+rVV10", "program": "dft", "energy_above_hull_meV_per_atom": 244}, "notes_on_the_results": {"notes": ["By their coarse meshes of k-points, the list's energies can be several meV off.", "The lowest orders that were compared lie within 1 meV per magnetic atom of each other, so in this method the crystal would order only below about 10 K, if at all, unless other pairs of spins couple more strongly.", "The magnetic order is undecided, since the lowest states are too close to rank with confidence. One of them has opposed spins and no net moment, and the values are for another.", "No state is clearly lower than this one, of those found from ten collinear starts. The list's distances and energies, per Cu, are from rougher runs with fewer k-points, on the structure relaxed from parallel spins. With the full k-points, and relaxed only where that promised a gain, the best other state lies 0.6 meV per Cu lower. That is so slight that parallel spins are shown by convention. The gap depends on the order: in r²SCAN+rVV10 and on the same k-points, another state, with opposed spins and no net moment, has a gap that is 0.11 eV wider. The list leaves out further states, from −0.4 up."]}}